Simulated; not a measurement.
{"series": "The residual resistivity of silicides with S on sites of Si, about 3 for each 100 of all the crystal's sites", "what_changes": "the host", "about": "These values are gathered from the members' own records, and the series may have further members that aren't given here. A pair of members is compared in the methods that have both. The methods disagree on it if two put it in opposite orders, each by more than any stated margin, and it's otherwise too close to tell if one is within that margin. Signs are counted likewise. A percentage is null where the mean size is within the margin. Agreement between methods doesn't show that they're right.", "quantities": [{"quantity": "the residual resistivity, in µΩ·cm", "methods_and_checks": ["The Kubo–Greenwood formula on plane-wave DFT in VASP, with our own extrapolation from an added scattering rate η to none, in three random supercells of about 200 sites, with their atoms at rest after relaxations by a learned potential and then PBEsol. The cells' scatter leaves a value unsure by several per cent or more, in all the methods alike, so close members' order is unsure. We didn't calculate whether a crystal would hold so much disorder. We compared about 680 of our results with about 3 defects for each 100 sites, in PBEsol, with the dilute limit by another method and program, which they needn't match exactly. In hosts with ample carriers, about 530 defects with no spin gave a median of 0.99 times that limit, with four fifths between 0.78 and 1.22 times, and all between 0.3 and 2.5. Another 70 weak scatterers, whose limit is under 5 µΩ·cm, gave 0.8 to 2.3 times, and 34 that were run with spin 0.2 to 1.9. In semimetals and other hosts with few carriers, 46 gave 0.1 to 3.3 times. That leaves out the cases that we call unresolved and ten whose guests lay in another place, and no larger amount was compared. The functionals share these errors, so their spread is no bound on them. This method narrowly passed its lab check on crystals. r²SCAN (or PBEsol, for three with moments) was off by a factor of 1.32 on average, where our limit for passing is 1.35, against the measured residual resistivities of 21 crystals with 2 to 26% of vacancies or solutes. It gave 0.6 to 1.3 times the measured value, but 3.5 times for one nitride whose perfect crystal is unstable. It put in the right order all ten pairs that differ only in amount, and whose measured values differ by over 20%. None had interstitials or exchanged atoms, and none was of NiAl, TiN, Ru, Mo, Rh or Ir."], "members": [{"member": "CoSi2 (fluorite), with 2.9 for each 100 of all its sites, which is 4% of its Si sites", "note": "In r²SCAN and PBEsol a higher range of η moves the value by over 20%.", "r²SCAN": 9.7, "PBEsol": 11.2, "LDA": 11.5}, {"member": "NiSi (MnP type), with 3.1 for each 100 of all its sites, which is 6% of its Si sites", "r²SCAN": 37.8, "PBEsol": 37.0, "LDA": 36.7}, {"member": "TiSi2 (C54), with 2.9 for each 100 of all its sites, which is 4% of its Si sites", "note": "In r²SCAN, PBEsol and LDA a higher range of η moves the value by over 20%. The perfect crystal should give zero, but gives 1.4 µΩ·cm in LDA, as the fit can take low transitions between a crystal's own bands for scattering. This value may be too high by about as much.", "r²SCAN": 15.7, "PBEsol": 15.5, "LDA": 15.6}], "agreement": {"margin": 2.0, "all methods": {"on_each_member's_sign": {"agree": 3, "disagree": 0}, "on_each_pair's_order": {"agree": 3, "disagree": 0}}, "PBEsol against r²SCAN": {"on_each_member's_sign": {"agree": 3, "disagree": 0}, "on_each_pair's_order": {"agree": 3, "disagree": 0}, "mean_difference": 0.167, "mean_absolute_difference_as_percent_of_the_mean_size": 4.0, "mean_absolute_difference_in_changes_between_members_as_percent_of_their_mean_size": 8.2}, "LDA against r²SCAN": {"on_each_member's_sign": {"agree": 3, "disagree": 0}, "on_each_pair's_order": {"agree": 3, "disagree": 0}, "mean_difference": 0.2, "mean_absolute_difference_as_percent_of_the_mean_size": 4.7, "mean_absolute_difference_in_changes_between_members_as_percent_of_their_mean_size": 10.3}}}]}